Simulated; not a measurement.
{"formula": "TiBe", "space_group": "Pm-3m", "property": "Seebeck coefficient against doping and temperature", "of": {"carriers": "electrons"}, "method": {"name": "Boltzmann equation at a constant relaxation time, on r²SCAN's bands with spin–orbit coupling", "program": "The DFT code and BoltzTraP2 26.3.1", "known_error": "In our tests on six undoped semimetals at 300 K, it had the wrong sign in four, and missed the measured coefficients by 9 to 177 μV/K. In later tests with the DFT code on ScAs and WSi₂, whose bands overlap by over 1 eV, it had the right signs, and missed their small coefficients by up to 7 μV/K. Our only test on a doped crystal whose bands overlap by over 0.1 eV in r²SCAN was Cu₃SbSe₄, which is really a semiconductor, and there it missed measured coefficients by up to 340 μV/K."}, "notes": ["BoltzTraP2 interpolated the bands from 700 k-points that symmetry leaves distinct, and misses further points near the edges by about 1 meV.", "Each mass is that of one parabolic band with as many electrons and the same conductivity or Seebeck coefficient. Those are of the electrons alone, and count the undoped crystal's own among them.", "While one sign of carrier conducts, the coefficient depends on how the relaxation time changes with energy, and not on its length. The second set of values has scattering in proportion to the density of states, which in doped crystals missed measurements by more, nearly always falling short, and sometimes had the wrong sign. Among undoped semimetals it had the measured sign in CoSi, NbP, NbAs, TaAs and ScAs, but on r²SCAN's bands not in Fe₂VAl.", "Doping only moves the Fermi level in the static crystal's bands, which is crude at 10²¹ per cm³. Phonon drag and polarons are left out, and whether the crystal can be so doped or so heated isn't calculated."], "caution": "Some of these results are doubtful; see the notes after them.", "values": {"net_doping_per_cm3": [1e+18, 1e+19, 1e+20, 1e+21], "seebeck_coefficient_microvolt_per_K": {"300 K": [24, 24, 24, 20], "600 K": [29, 28, 27, 8], "900 K": [19, 19, 17, -1]}, "seebeck_coefficient_with_scattering_by_density_of_states_microvolt_per_K": {"300 K": [-12, -12, -12, -9], "600 K": [-13, -13, -13, -6], "900 K": [-8, -8, -8, -2]}, "conductivity_over_relaxation_time_1e18_per_ohm_m_s": {"300 K": [120, 120, 120, 99], "600 K": [120, 120, 120, 110], "900 K": [130, 130, 130, 130]}, "undoped_seebeck_coefficient_microvolt_per_K": {"300 K": 24, "600 K": 29, "900 K": 19}, "undoped_seebeck_coefficient_with_scattering_by_density_of_states_microvolt_per_K": {"300 K": -12, "600 K": -13, "900 K": -8}, "undoped_conductivity_over_relaxation_time_1e18_per_ohm_m_s": {"300 K": 120, "600 K": 120, "900 K": 130}, "undoped_carriers_of_each_sign_per_cm3": {"300 K": 9.9e+20, "600 K": 1.2e+21, "900 K": 1.5e+21}, "fermi_level_above_the_conduction_band_bottom_eV": {"300 K": [0.5, 0.5, 0.51, 0.56], "600 K": [0.52, 0.52, 0.52, 0.57], "900 K": [0.53, 0.53, 0.53, 0.57]}, "conductivity_mass_in_electron_masses": {"300 K": [0.53, 0.53, 0.53, 0.6], "600 K": [0.56, 0.56, 0.57, 0.61], "900 K": [0.63, 0.63, 0.63, 0.68]}, "seebeck_mass_in_electron_masses": {"300 K": [0.72, 0.72, 0.73, 1.1], "600 K": [1.1, 1.1, 1.1, 1.5], "900 K": [1.5, 1.5, 1.5, 1.8]}, "highest_power_factor_over_relaxation_time_1e10_W_per_m_K2_s": {"900 K": 0.0074}, "doping_at_that_power_factor_per_cm3": {"900 K": 1e+21}, "seebeck_coefficient_at_that_power_factor_microvolt_per_K": {"900 K": -1}, "overlap_of_these_bands_eV": 0.64}, "structure": {"cell": {"a": 2.928}, "sites": [["Ti", "1a", 0, 0, 0], ["Be", "1b", 0.5, 0.5, 0.5]], "relaxed_in": "r²SCAN", "starting_structure": "a calculated one from the Materials Project"}, "ground_state": {"method": "r²SCAN", "program": "dft", "energy_above_hull_meV_per_atom": 27, "magnetic_order": "none"}, "notes_on_the_results": {"notes": ["The undoped crystal's own electrons and holes change the coefficient by 10 μV/K or more up to 10²¹ per cm³ at 300 K, up to 10²¹ at 600 K and up to 10²¹ at 900 K, and the second set's often at heavier doping and lower temperature too. Those values, of which some even have their sign reversed, hang on the overlap, and on giving electrons and holes the same relaxation time. HSE06 gives these bands no gap.", "The bands have an overlap of 0.64 eV, against an overlap of 0.66 eV without spin–orbit coupling. A narrow gap or an overlap can change much with the method, and these results with it.", "Within 0.3 eV of their bottom, the conduction bands have minima at M (3 valleys). Valleys with a barrier of under 15 meV between them count as one.", "If the real crystal has a gap, even HSE06 may leave it too narrow or closed, since the structure was relaxed without one, which can move the bonds that set it.", "The undoped values hang on the overlap, and the coefficient above all on the assumption that electrons and holes have the same relaxation time. At 300, 600 and 900 K the two sets disagree even in its sign, so the bands alone don't settle it.", "The highest power factor is sought among the dopings of 10¹⁷ to 10²¹ per cm³ that give the coefficient the carriers' own sign, and leave the Fermi level within 0.5 eV of the overlap. At 900 K it is still rising at one of those limits. At 300 and 600 K there is no such doping. At 900 K its coefficient is under 100 μV/K in size, so the carriers' own conduction of heat would leave a poor thermoelectric."]}, "run_times": {"this_property": ["r²SCAN+SOC single point with band energies, 4 runs (2 atoms, 2,048 k-points): from 6 s (bands at 70 k-points) to 15 s (bands at 211 k-points) on 4 vCPUs, summing to 36 s.", "BoltzTraP2, band interpolation and Boltzmann transport (2 atoms, 4 bands, 700 irreducible k-points): 63 s on 4 vCPUs (Intel Xeon).", "BoltzTraP2, band interpolation and search for valleys (2 atoms, 4 bands, 700 irreducible k-points): 61 s on 4 vCPUs (Intel Xeon).", "Together these used 11 vCPU-minutes."]}}